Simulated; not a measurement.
{"formula": "Pb2InAlS5", "space_group": "Cmc2_1", "property": "Bader charges", "method": {"name": "r²SCAN, with Bader's analysis of the density", "program": "our DFT code", "known_error": "In our tests on over 100 crystals, our DFT code's and VASP's mean charges of an element differed by 0.01 e in the median, and by about 0.3 e at most, in perchlorates, where our DFT code's match a calculation with all the electrons."}, "notes": ["Sites are numbered by element in the order of the structure's list, and are given only where an element's atoms differ by 0.05 e or more.", "A Bader charge is not an oxidation state: in a salt it's usually smaller, and in an alloy it also counts how the atoms share the space.", "Our own script averages the atoms' charges, and gives any maximum of the density on a bond between two like atoms of a non-metal or metalloid to those atoms.", "The values leave out spin–orbit coupling.", "The remaining notes are on the crystal's structure and ground state.", "Without spin–orbit coupling, the gap in r²SCAN of a compound of Pb, Bi or Po can be far wider than the real one, as it is in PbTe and Bi₂Te₃.", "With spin–orbit coupling a gap in r²SCAN is usually too narrow, so it needn't be nearer the real one than the gap without."], "structure": {"cell": {"a": 3.829, "b": 17.523, "c": 12.609}, "sites": [["Pb", "4a", 0, 0.1248, 0], ["Pb", "4a", 0, 0.1234, 0.3482], ["In", "4a", 0, 0.2048, 0.6401], ["Al", "4a", 0, 0.4439, 0.2368], ["S", "4a", 0, 0.0426, 0.6365], ["S", "4a", 0, 0.29, 0.9991], ["S", "4a", 0, 0.3181, 0.282], ["S", "4a", 0, 0.3516, 0.6579], ["S", "4a", 0, 0.4918, 0.888]], "relaxed_in": "r²SCAN", "starting_structure": "a calculated one from the Alexandria database"}, "values": {"mean_charges_e": {"Pb": 1.12, "In": 1.43, "Al": 2.34, "S": -1.2}, "charges_of_unlike_sites_e": {"S1": -1.46, "S2": -1.01, "S3": -1.25, "S4": -1.01, "S5": -1.27}, "mean_basin_volumes_Å3": {"Pb": 24.3, "In": 15.2, "Al": 5.2, "S": 28.5}}, "ground_state": {"method": "r²SCAN", "program": "our DFT code", "energy_above_hull_meV_per_atom": 7, "magnetic_order": "none"}, "run_times": {"this_property": ["Our DFT code, r²SCAN single point with Bader charges (18 atoms, 120 k-points): 82 s on 4 vCPUs (Intel Xeon)."]}}